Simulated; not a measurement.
{"formula": "NaGdPo2", "space_group": "R-3m", "property": "orbital make-up of the electronic states", "method": {"name": "r²SCAN+rVV10, with Löwdin's projections of the states", "program": "our DFT code", "known_error": "In our tests on 61 crystals, our DFT code and VASP agreed within 0.05 eV on a centre and 1 point on a share nine times in ten, but another choice of orbitals often changes a share by 10 to 60% of itself, and typically moves a centre by 0.1 eV, or by 0.3 for an early metal's d and 0.7 for a metal's p."}, "notes": ["Our DFT code projects the states on free atoms' orbitals, made orthogonal by Löwdin's method, and our own script averages over energy, so counts and shares are approximate.", "A shell's centre is the mean energy of the middle 80% of its filled states, over all its element's atoms, and its marks are the means around their 10% and 90% points. Its count includes its share of the bonds, so a formally empty shell has one too.", "r²SCAN puts Gd's filled 4f states about 3 eV too high, and its empty ones too low.", "Energies are from the valence-band top, and states are counted down to −12 eV, or −17 for Gd 5d and Po 6p. A shell may have gaps between its marks, so its centre is a mean and needn't be a level. Weight in a distant band can pull a mark far out, and the centre too.", "The shares of the highest filled and the lowest empty state are means over any states that are degenerate with them. Those within 0.3 eV can differ, since a flatter band nearby can outweigh that state.", "The rest of the states lies in shells that aren't named, such as most elements' outer s, or in no orbital, as between the atoms. Most metals' empty p shells aren't projected on, so their neighbours' counts and shares take in part of that weight.", "The d shell of Gd is wide enough to take in part of the neighbours' states, so its weight in the filled states can be too high.", "These states are calculated without spin–orbit coupling, which would split Gd 4f and Po 6p, and could mix or swap the make-up of the band edges.", "The remaining notes are on the crystal's structure and ground state.", "Nearly all the compounds of Po from which the hull is built are copies of like elements' compounds, so a missing competing phase is likelier than usual.", "Without spin–orbit coupling, the gap in r²SCAN+rVV10 of a compound of Pb, Bi or Po can be far wider than the real one, as it is in PbTe and Bi₂Te₃.", "With spin–orbit coupling a gap in r²SCAN+rVV10 is usually too narrow, so it needn't be nearer the real one than the gap without.", "r²SCAN+rVV10 can choose the wrong magnetic order, or give one to a crystal that really has none."], "structure": {"cell": {"a": 4.53, "c": 22.839}, "sites": [["Na", "3a", 0, 0, 0], ["Gd", "3b", 0, 0, 0.5], ["Po", "6c", 0, 0, 0.2467]], "relaxed_in": "r²SCAN+rVV10", "starting_structure": "a guess, made by putting other elements into another crystal's structure, with its cell estimated from like compounds, by learned potentials and a fit to DFT's volumes"}, "values": {"filled_shells": {"Gd 5d": {"electrons_per_atom": 1.8, "centre_eV": -2.26, "lower_mark_eV": -8.8, "upper_mark_eV": -1.1}, "Gd 4f": {"electrons_per_atom": 7.1, "centre_eV": -5.46, "lower_mark_eV": -5.5, "upper_mark_eV": -5.4}, "Po 6p": {"electrons_per_atom": 4.7, "centre_eV": -1.81, "lower_mark_eV": -3.1, "upper_mark_eV": -0.8}}, "shares_within_0.3_eV_of_the_valence_band_top_percent": {"Po 6p": 90, "Gd 4f": 5, "Gd 5d": 3, "the rest": 1}, "shares_within_0.3_eV_of_the_conduction_band_bottom_percent": {"Gd 4f": 75, "Gd 5d": 20, "Po 6p": 2, "the rest": 3}, "shares_of_the_highest_filled_state_percent": {"Po 6p": 91, "Gd 4f": 7, "the rest": 1}, "shares_of_the_lowest_empty_state_percent": {"Gd 5d": 85, "Po 6p": 6, "the rest": 9}}, "ground_state": {"method": "r²SCAN+rVV10", "program": "our DFT code", "energy_above_hull_meV_per_atom": 0, "magnetic_order": "antiferromagnetic"}, "run_times": {"this_property": ["Our DFT code, r²SCAN+rVV10 single point with density of states (8 atoms, 144 k-points, 1,183-point k-mesh for the density of states, spin-polarised): 62 s on 16 vCPUs (Intel Xeon)."]}}